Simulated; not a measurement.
{"reaction": "Sc(dmap)3 → Sc(dmap)2 + dmap", "what": "Loss of dmap from tris(1-dimethylamino-2-propoxo)scandium as a radical, in the gas", "ligands": {"dmap": "1-dimethylamino-2-propoxo"}, "about": "Each species is calculated as one uncharged molecule in vacuum, in its lowest form found, whatever its form in a real solid, liquid or vapour. Molecules are chosen to fill series, and some have never been made.", "series": ["Loss of dmap from M(dmap)3 as a radical, in the gas", "Loss of X from ScX3 as a radical, in the gas"], "method": {"program": "The DFT code, in Gaussian basis sets, with all electrons and scalar relativity (X2C).", "structures": "Shapes, conformers and spins were searched with the learned potential OrbMol-v2. The lowest few of each spin were then relaxed in PBE0-D3(BJ), which also gave the harmonic vibrations. That used x2c-TZVPPall on C and H, and the energies' basis on other atoms.", "energies": "Single points on those structures, each with a search for lower electronic states, in x2c-TZVPPall (quadruple zeta from K on) with added diffuse functions, and with no counterpoise correction. Open shells are unrestricted, and so is a singlet where that lowers it. Each species has the spin that is lowest in ωB97M-V, which is the main method. ωB97M(2) is a double hybrid. Its second-order term can fail badly for a partly filled d shell, above all in the first row.", "thermal_terms": "An ideal gas at 1 bar, of rigid rotors with PBE0-D3(BJ)'s unscaled harmonic vibrations. The entropy of modes under about 100 cm⁻¹ is damped by Grimme's formula. Only one conformer counts, so entropies and free energies of floppy molecules are rough. All the methods share these terms, and the spin–orbit shift.", "charges_and_bond_orders": "Intrinsic charges and spin populations come from the DFT code's own form of intrinsic atomic orbitals, and bond orders are Wiberg–Mayer indices in similar orbitals.", "spin_orbit_coupling": "Only degenerate radicals' first-order lowering is counted, from their PBE0 orbitals, or for a free atom from the DFT code's built-in PBE atom."}, "check_against_measurements": "This reaction counts as unchecked, as the check had too few cases like it. On 30 measured transition metals' bond enthalpies (nearly all to F, Cl or methyl, and none of them to Zr or Hf), ωB97M-V is off by a mean of 18 kJ/mol (4.8%), and passes the marks that were set beforehand.", "check_of_the_search": "Of 139 random reactions that were searched again, with 2.5 times the effort and other random starts, 0 of 263 species and 2 of 32 saddles came out over 4 kJ/mol lower. The largest fall in a barrier was 41 kJ/mol (13%). The reaction enthalpies moved by a mean of 0.1 kJ/mol (0.04%). That leaves out 1 whose repeat hadn't ended.", "doubts": ["Some of these results are doubtful; see the notes after them."], "products_less_reactants": {"enthalpy_at_298_K_kJ_per_mol": {"ωB97M-V": 530.0, "PBE0-D3(BJ)": 485.1, "r²SCAN-D4": 468.7, "ωB97M(2)": 526.0}, "agreement": "The 4 values agree on its sign. They span 61 kJ/mol, or 12% of ωB97M-V's.", "its_parts_kJ_per_mol": {"ωB97M-V electronic energy": 542.3, "spin–orbit shift": 0.0, "PBE0-D3(BJ) zero-point energy": -14.9, "heating to 298 K": 2.7}, "PBE0-D3(BJ)_entropy_at_298_K_J_per_mol_K": 239, "ωB97M-V_Gibbs_energy_at_1_bar_kJ_per_mol": {"298 K": 459, "500 K": 410, "700 K": 361}, "D3(BJ)_dispersion's_part_of_PBE0's_value_kJ_per_mol": 46.0}, "the_broken_bond_in_PBE0-D3(BJ)": {"ligand": "dmap", "binds": "by 2 of its 2 possible donor atoms", "distances_Å": {"Sc–O": 1.968, "Sc–N": 2.598}, "sum_of_those_bonds'_orders": 0.89, "ligand's_intrinsic_charge_e": -0.47, "ligand's_Bader_charge_e": -0.71, "electronic_energy_to_part_the_unrelaxed_fragments_kJ_per_mol": 564, "their_relaxation_afterwards_kJ_per_mol": {"the rest": -17, "the ligand": -49}}, "ceilings_on_the_rate": {"method": "A rough ceiling, as no path was searched: the equilibrium constant, times the rate at which the two products would rejoin if every collision of hard spheres 5 Å across did so, and at most kT/h. A barrier to rejoining, a change of spin or the need to line up makes the real rate lower, perhaps by powers of ten. It's the forward rate alone, in the high-pressure limit, so a small molecule at a reactor's pressure can be far slower, and a surface far faster. The rates aren't checked against measurements, and an error of 10 kJ/mol changes one 8-fold at 300 °C. The methods share their entropies, whose error can be tenfold too, and isn't in the spread.", "200 °C": {"log10_of_the_rate_per_s": {"ωB97M-V": -36.3, "PBE0-D3(BJ)": -31.3, "r²SCAN-D4": -29.5, "ωB97M(2)": -35.8}, "spread_across_methods_in_powers_of_ten": 6.8, "in_ωB97M-V": {"set_by": "the products' parting", "ΔH_kJ_per_mol": 529, "log10_of_the_prefactor_of_exp(−ΔH/RT)_per_s": 22.1}}, "300 °C": {"log10_of_the_rate_per_s": {"ωB97M-V": -26.1, "PBE0-D3(BJ)": -22.0, "r²SCAN-D4": -20.5, "ωB97M(2)": -25.7}, "spread_across_methods_in_powers_of_ten": 5.6, "in_ωB97M-V": {"set_by": "the products' parting", "ΔH_kJ_per_mol": 528, "log10_of_the_prefactor_of_exp(−ΔH/RT)_per_s": 22.0}}, "400 °C": {"log10_of_the_rate_per_s": {"ωB97M-V": -18.9, "PBE0-D3(BJ)": -15.5, "r²SCAN-D4": -14.2, "ωB97M(2)": -18.6}, "spread_across_methods_in_powers_of_ten": 4.8, "in_ωB97M-V": {"set_by": "the products' parting", "ΔH_kJ_per_mol": 527, "log10_of_the_prefactor_of_exp(−ΔH/RT)_per_s": 21.9}}}, "species": [{"species": "Sc(dmap)3", "name": "tris(1-dimethylamino-2-propoxo)scandium", "formula": "C15H36N3O3Sc", "spin": "singlet", "starts_relaxed": {"by the learned potential": 32, "by DFT, until clearly higher": 2}, "in_PBE0-D3(BJ)": {"bonds_to_the_centre": [{"ligand": "dmap", "count": 1, "binds": "by 2 of its 2 possible donor atoms", "distances_Å": {"Sc–O": 1.968, "Sc–N": 2.598}, "sum_of_those_bonds'_orders": 0.89, "ligand's_intrinsic_charge_e": -0.47}, {"ligand": "dmap", "count": 1, "binds": "by 2 of its 2 possible donor atoms", "distances_Å": {"Sc–O": 1.993, "Sc–N": 2.387}, "sum_of_those_bonds'_orders": 0.91, "ligand's_intrinsic_charge_e": -0.45}, {"ligand": "dmap", "count": 1, "binds": "by 2 of its 2 possible donor atoms", "distances_Å": {"Sc–O": 1.967, "Sc–N": 2.468}, "sum_of_those_bonds'_orders": 0.94, "ligand's_intrinsic_charge_e": -0.43}], "angles_degrees": {"N–Sc–N": [88, 119, 144], "N–Sc–O": [70, 73, 74, 83, 86, 88, 124, 154], "O–Sc–O": [105, 113, 136]}, "centre's_charge_e": {"intrinsic": 1.35, "Bader": 2.09}, "dipole_moment_D": 2.67, "highest_filled_level_eV": -6.31, "orbital_gap_eV": 6.02, "zero_point_energy_kJ_per_mol": 1361.5, "entropy_at_298_K_J_per_mol_K": 726, "strongest_harmonic_infrared_bands_[cm⁻¹,km/mol]": [[584, 255], [1186, 344], [2989, 200], [2997, 316], [3110, 162]], "atoms_Å": "Sc 0.000 0.000 0.000; O -0.777 -1.559 0.917; C -0.625 -2.893 0.616; C -1.938 -3.659 0.736; C 0.092 -3.029 -0.740; N -0.255 -1.963 -1.683; C 0.698 -1.974 -2.786; C -1.603 -2.150 -2.196; H 0.055 -3.378 1.342; H -1.798 -4.720 0.514; H -2.712 -3.267 0.077; H -2.303 -3.568 1.760; H -0.081 -4.017 -1.196; H 1.167 -2.942 -0.564; H 0.438 -1.201 -3.508; H 0.706 -2.946 -3.302; H 1.692 -1.746 -2.407; H -2.332 -1.973 -1.409; H -1.790 -1.450 -3.009; H -1.749 -3.168 -2.587; O 1.653 0.378 -1.047; C 2.856 0.762 -0.484; C 3.413 2.019 -1.132; C 2.663 0.985 1.018; N 1.795 -0.053 1.572; C 2.455 -1.350 1.573; C 1.359 0.281 2.922; H 3.610 -0.034 -0.624; H 3.560 1.853 -2.200; H 4.371 2.310 -0.692; H 2.710 2.848 -1.009; H 3.626 1.024 1.551; H 2.151 1.938 1.169; H 1.771 -2.099 1.968; H 3.361 -1.335 2.195; H 2.739 -1.629 0.559; H 2.211 0.334 3.614; H 0.663 -0.484 3.268; H 0.834 1.233 2.900; O -0.644 1.559 1.012; C -1.094 2.746 0.476; C -0.410 3.953 1.099; C -0.851 2.723 -1.027; N -1.228 1.424 -1.599; C -0.784 1.382 -2.986; C -2.671 1.230 -1.514; H -2.178 2.859 0.658; H -0.786 4.891 0.682; H 0.668 3.905 0.928; H -0.585 3.960 2.176; H 0.219 2.849 -1.210; H -1.387 3.535 -1.544; H 0.304 1.417 -3.010; H -1.116 0.458 -3.457; H -1.195 2.223 -3.562; H -2.947 0.297 -2.003; H -2.979 1.177 -0.471; H -3.214 2.051 -2.002"}}, {"species": "Sc(dmap)2", "name": "bis(1-dimethylamino-2-propoxo)scandium", "formula": "C10H24N2O2Sc", "spin": "doublet", "⟨S²⟩_in_ωB97M-V": 0.751, "starts_relaxed": {"by the learned potential": 32, "by DFT, until clearly higher": 3}, "in_PBE0-D3(BJ)": {"bonds_to_the_centre": [{"ligand": "dmap", "count": 2, "binds": "by 2 of its 2 possible donor atoms", "distances_Å": {"Sc–O": 1.955, "Sc–N": 2.34}, "sum_of_those_bonds'_orders": 0.99, "ligand's_intrinsic_charge_e": -0.44}], "angles_degrees": {"N–Sc–N": [158], "N–Sc–O": [77, 94], "O–Sc–O": [133]}, "centre's_charge_e": {"intrinsic": 0.88, "Bader": 1.44}, "centre's_intrinsic_spin_population": 0.93, "dipole_moment_D": 2.15, "highest_filled_level_eV": -2.92, "orbital_gap_eV": 2.53, "zero_point_energy_kJ_per_mol": 905.1, "entropy_at_298_K_J_per_mol_K": 581, "strongest_harmonic_infrared_bands_[cm⁻¹,km/mol]": [[598, 170], [967, 141], [1178, 260], [2935, 148], [3002, 356]], "atoms_Å": "Sc 0.000 0.000 0.000; O 1.429 -1.176 0.630; C 2.163 -2.000 -0.208; C 2.369 -3.379 0.394; C 1.442 -2.113 -1.553; N 0.940 -0.802 -1.987; C 2.028 0.100 -2.354; C 0.006 -0.937 -3.099; H 3.161 -1.564 -0.383; H 2.898 -3.291 1.343; H 2.952 -4.024 -0.269; H 1.402 -3.850 0.584; H 2.084 -2.559 -2.328; H 0.570 -2.762 -1.421; H 2.598 -0.300 -3.204; H 1.614 1.073 -2.615; H 2.703 0.234 -1.510; H 0.496 -1.372 -3.981; H -0.827 -1.575 -2.803; H -0.387 0.045 -3.364; O -0.034 1.863 -0.592; C -0.279 2.928 0.259; C -1.222 3.942 -0.363; C -0.866 2.396 1.569; N -0.149 1.191 2.008; C -0.871 0.508 3.076; C 1.212 1.498 2.441; H 0.666 3.452 0.487; H -2.174 3.465 -0.607; H -1.410 4.783 0.311; H -0.789 4.330 -1.285; H -1.904 2.101 1.384; H -0.864 3.160 2.361; H -1.869 0.240 2.730; H -0.958 1.144 3.968; H -0.340 -0.406 3.346; H 1.764 1.970 1.629; H 1.204 2.176 3.305; H 1.721 0.572 2.704"}}, {"species": "dmap", "name": "1-dimethylamino-2-propoxyl radical", "formula": "C5H12NO", "smiles": "C[C@H]([O])CN(C)C", "spin": "doublet", "⟨S²⟩_in_ωB97M-V": 0.758}], "notes_on_the_results": {"doubts": ["Without the double hybrid the functionals' values of the reaction energy still span 61 kJ/mol, and no CCSD(T) decides between them."]}, "run_times": ["search over shapes, conformers and spins, with the learned potential OrbMol-v2, 3 runs (19 to 58 atoms): 47 to 1,026 s each on 4 vCPUs (AMD EPYC).", "PBE0-D3(BJ) relaxations and vibrations, in the DFT code (58 atoms): 1,003 s on 32 vCPUs (AMD EPYC).", "single points in four functionals, with PBE0's charges and bond orders, in the DFT code (58 atoms): 454 s on 32 vCPUs (AMD EPYC).", "PBE0-D3(BJ) relaxations and vibrations, in the DFT code (39 atoms): 2,086 s on 16 vCPUs (AMD EPYC).", "single points in four functionals, with PBE0's charges and bond orders, in the DFT code (39 atoms): 720 s on 16 vCPUs (AMD EPYC).", "PBE0-D3(BJ) relaxations and vibrations, in the DFT code (19 atoms): 68 s on 8 vCPUs (AMD EPYC).", "single points in four functionals, with PBE0's charges and bond orders, in the DFT code (19 atoms): 81 s on 8 vCPUs (AMD EPYC).", "PBE0-D3(BJ) single points of the two unrelaxed fragments, in the DFT code (39 atoms): 64 s on 16 vCPUs (AMD EPYC)."]}